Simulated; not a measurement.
{"formula": "Cr2(PO4)(P2O7)", "space_group": "C2/c", "property": "magnetic ground state among collinear orders", "method": {"name": "r²SCAN+U (U = 1 eV on Cr)", "program": "dft", "known_error": "On oxides and halides with a U in our tests, it told rightly whether a magnet has a net moment or is an antiferromagnet in 158 of 184, missed measured ordered moments by 0.3 μB on average, and gave an order to 10 of 11 that really have none. Its competing phases and elements may have used one too. Put on one zero, their energies agreed within 0.13 meV per atom in nine of ten, but about one magnetic run in fifty ended in another state."}, "notes": ["The moments are spins alone, and a site's is that within a sphere whose radius is about 0.4 of its atom's shortest bond.", "A label such as O3 counts that element's sites, in the structure's order.", "In our tests on oxides, the gap in r²SCAN with a U missed measured ones by 0.5 eV on average, and was about as often too wide as too narrow."], "caution": "Some of these results are doubtful; see the notes after them.", "values": {"magnetic_order": "ferromagnetic", "kind_of_order_is_decided_in_this_method": false, "net_moment_μB_per_formula_unit": 5.0, "magnetisation_T": 0.31, "site_moments_μB": {"Cr": 2.12, "O3": -0.07, "O4": -0.06}, "list_of_orders": [{"order": "parallel spins", "energy_meV_per_magnetic_atom": 0}, {"order": "spins opposed in half of the Cr–Cr pairs at 3.18 Å, none at 4.69 Å and none at 4.82 Å", "energy_meV_per_magnetic_atom": 3.0}, {"order": "spins opposed in all of the Cr–Cr pairs at 3.18 Å, none at 4.69 Å and none at 4.82 Å", "energy_meV_per_magnetic_atom": 3.8}, {"order": "spins opposed in none of the Cr–Cr pairs at 3.18 Å, all at 4.69 Å and none at 4.82 Å", "energy_meV_per_magnetic_atom": 24}]}, "structure": {"cell": {"a": 11.436, "b": 8.37, "c": 8.713, "beta": 113.72}, "sites": [["Cr", "8f", 0.1259, 0.2392, 0.0391], ["P", "4e", 0, 0.0426, 0.25], ["P", "8f", 0.1097, 0.4364, 0.7099], ["O", "4e", 0, 0.4796, 0.25], ["O", "8f", 0.0446, 0.3232, 0.5652], ["O", "8f", 0.0769, 0.056, 0.9047], ["O", "8f", 0.0949, 0.1474, 0.2122], ["O", "8f", 0.1856, 0.4329, 0.1754], ["O", "8f", 0.1901, 0.3417, 0.8718]], "relaxed_in": "r²SCAN+U (U = 1 eV on Cr)", "starting_structure": "a calculated one from the Materials Project"}, "ground_state": {"method": "r²SCAN+U", "program": "dft", "energy_above_hull_meV_per_atom": 12}, "notes_on_the_results": {"notes": ["By their coarse meshes of k-points, the list's energies can be several meV off.", "The magnetic order is undecided, since the lowest states are too close to rank with confidence. One of them has opposed spins and no net moment, and the values are for another.", "This is the lowest state found from 14 collinear starts. The list's distances and energies, per Cr, are from rougher runs with fewer k-points, on the structure relaxed from parallel spins. With the full k-points, and relaxed only where that promised a gain, the best other state of short period lies 3.8 meV per Cr higher. An order that turns over less often, as with two layers up and two down, lies closer to parallel spins, at +3.0 meV per Cr with the full k-points, but isn't counted as the best other state. The list leaves out further states, from +25 up.", "The electrons with a U may settle in several states, and this is the lowest that a search found in this cell."]}}